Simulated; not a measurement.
{"formula": "La2Ni2Al", "space_group": "C2/c", "property": "surface energy and work function", "of": {"face": "(1 1 0)", "termination": "half a plane of La, with Ni at 1.16 Å beneath it as cut"}, "method": {"name": "r²SCAN on a slab", "program": "dft", "known_error": "In our r²SCAN tests, work functions were 0.2 eV too low on average and up to 0.7 (37 faces of 16 crystals), and five elements' mean surface energies within 21% of measurement; compounds' are untested."}, "notes": ["The slab has no spin, so any moment that Ni would take up at the face is left out.", "The surface stress is rough: in our test on one face of a metal, it went from 0.8 to 1.9 N/m with the mesh and the thickness.", "The cut leaves half of one plane on each side, and a face that ends in a whole plane can have very different values.", "The cut breaks 18.4 La–Ni (2.89 to 3.13 Å), 16.1 La–La (3.58 to 3.62 Å), 13.8 La–Al (3.25 to 3.42 Å) and 2.3 Ni–Ni (2.64 Å) bonds per nm², for the two new faces together.", "The slab is bare and stoichiometric. A learned potential (PET-OMat) chose its cut and starting positions, from which r²SCAN relaxed it. A reconstruction may have been missed, and no other thickness was tried."], "values": {"surface_energy_J_per_m2": 0.96, "work_function_eV": 2.24, "tensile_surface_stress_averaged_over_directions_N_per_m": 1.5, "outer_atoms_move_out_from_slab_middle_A": {"La": -0.34}}, "structure": {"cell": {"a": 9.613, "b": 5.607, "c": 7.998, "beta": 104.87}, "sites": [["La", "8f", 0.1469, 0.1539, 0.1475], ["Ni", "8f", 0.1312, 0.3668, 0.5027], ["Al", "4e", 0, 0.636, 0.25]], "relaxed_in": "r²SCAN", "starting_structure": "a calculated one from the Alexandria database", "slab": {"atoms": 30, "thickness_A": 14.4, "surface_cell": {"a": 5.56, "b": 8.0, "gamma": 102.8}}}, "ground_state": {"method": "r²SCAN", "program": "dft", "energy_above_hull_meV_per_atom": 15, "magnetic_order": "none"}, "notes_on_the_results": {"notes": ["Another cut of this face gives 1.01 J/m², as the mean of its two sides."]}, "run_times": {"this_property": ["The learned potential PET-OMat, first guess at the structure, which DFT may not use (10 atoms): 10 s on 4 vCPUs (AMD EPYC).", "The learned potential PET-OMat, screening and relaxations of candidate slabs, 3 runs (at most 112 atoms): from 38 s (1 face) to 3.8 min (15 faces) on 16 vCPUs (Intel Xeon), summing to 5.3 min.", "r²SCAN relaxation in a fixed cell, 6 runs (cell with vacuum): from 35 s (30 atoms, 35 k-points, 5 steps) to 4.3 min (40 atoms, 28 k-points, 6 steps) on 16 vCPUs, summing to 10 min.", "r²SCAN single point, 11 runs: from 16 s (10 atoms, 900 k-points) to 3.1 min (20 atoms, 540 k-points) on 16 vCPUs, summing to 14 min.", "Together these used 7.9 vCPU-hours.", "These runs were for 6 cuts of its faces together."]}}